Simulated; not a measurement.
{"formula": "TiHSeCl", "space_group": "R3m", "property": "Bader charges", "method": {"name": "r²SCAN+rVV10, with Bader's analysis of the density", "program": "our DFT code", "known_error": "In our tests on over 100 crystals, our DFT code's and VASP's mean charges of an element differed by 0.01 e in the median, and by about 0.3 e at most, in perchlorates, where our DFT code's match a calculation with all the electrons."}, "notes": ["A Bader charge is not an oxidation state: in a salt it's usually smaller, and in an alloy it also counts how the atoms share the space.", "Our own script averages the atoms' charges, and gives any maximum of the density on a bond between two like atoms of a non-metal or metalloid to those atoms.", "The remaining notes are on the crystal's structure and ground state.", "The gap in r²SCAN+rVV10 is typically 20 to 30% too narrow, by our tests."], "structure": {"cell": {"a": 3.324, "c": 19.735}, "sites": [["Ti", "3a", 0, 0, 0], ["H", "3a", 0, 0, 0.3321], ["Se", "3a", 0, 0, 0.5804], ["Cl", "3a", 0, 0, 0.7516]], "relaxed_in": "r²SCAN+rVV10", "starting_structure": "a calculated one from the Alexandria database"}, "values": {"mean_charges_e": {"Ti": 1.73, "H": -0.47, "Se": -0.64, "Cl": -0.62}, "mean_basin_volumes_Å3": {"Ti": 8.7, "H": 4.8, "Se": 26.0, "Cl": 23.4}}, "ground_state": {"method": "r²SCAN+rVV10", "program": "our DFT code", "energy_above_hull_meV_per_atom": 21, "magnetic_order": "none"}, "run_times": {"this_property": ["Our DFT code, r²SCAN+rVV10 single point with Bader charges (4 atoms, 722 k-points): 11 s on 4 vCPUs (Intel Xeon)."]}}